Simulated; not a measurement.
{"formula": "SbTe", "space_group": "P-3m1", "property": "pair of antisites", "of": {"defect": "Sb and Te on each other's sites", "charge": 0}, "method": {"name": "r²SCAN+rVV10 supercell, relaxed in a fixed cell", "program": "dft", "known_error": "It wasn't checked against measurement; in seven tests a larger cell changed it by up to 0.34 eV, and may change it by more where the two atoms aren't neighbours or leave their sites."}, "notes": ["Two nearby atoms of unlike elements, from among Sb and Te, were exchanged in a supercell of 84 atoms that repeats every 11.4 Å, and all atoms were relaxed in the fixed cell.", "An element's sites are numbered in the order in which the structure lists them.", "The values leave out spin–orbit coupling."], "caution": "The crystal's structure or ground state is in some doubt; see the notes after the results.", "structure": {"cell": {"a": 4.296, "c": 24.32}, "sites": [["Sb", "2c", 0, 0, 0.1301], ["Sb", "2d", "1/3", "2/3", 0.2919], ["Sb", "2d", "1/3", "2/3", 0.5315], ["Te", "2c", 0, 0, 0.3619], ["Te", "2d", "1/3", "2/3", 0.0607], ["Te", "2d", "1/3", "2/3", 0.7888]], "relaxed_in": "r²SCAN+rVV10", "starting_structure": "a calculated one from the Materials Project"}, "values": {"energy_to_exchange_two_nearby_atoms_eV": 0.31}, "ground_state": {"method": "r²SCAN+rVV10", "program": "dft", "energy_above_hull_meV_per_atom": 2, "magnetic_order": "none"}, "notes_on_the_results": {"notes": ["The cheapest pair is Sb3–Te1 (3.59 Å), whose exchange takes 0.31 eV.", "The mean distance to the atoms that were nearest to each site goes from 2.92 to 2.95 Å with Te on Sb3's site (3 Sb) and from 3.01 to 2.94 Å with Sb on Te1's site (3 Sb).", "A learned potential (PET-OMat) gave DFT its first guesses, and found no other low minimum by pushing the atoms around this pair, leaving aside any in which it goes back. Also relaxed: Sb3–Te3 (6.26 Å), 0.22 eV higher; Sb2–Te1 (3.01 Å), 0.47 eV higher; Sb1–Te2 (3.00 Å), 0.64 eV higher; Sb2–Te2 (5.62 Å), 0.75 eV higher; Sb1–Te1 (5.64 Å), 0.78 eV higher; Sb2–Te3 (3.16 Å), 0.81 eV higher; Sb1–Te3 (3.17 Å), 0.87 eV higher.", "The remaining notes are on the crystal's structure and ground state.", "Learned potentials relaxed some other structures of this formula and put them higher, and DFT didn't calculate them, so one may still be lower.", "The ground state's bands, in r²SCAN+rVV10, touch or overlap only slightly, and that functional can close a real gap."]}, "run_times": {"this_property": ["The learned potential PET-OMat, relaxations of a supercell with an antisite pair (84 atoms, 8 defect positions): 40 s on 16 vCPUs (AMD EPYC).", "r²SCAN+rVV10 relaxation in a fixed cell, 9 runs (84 atoms, 4 k-points): from 57 s (5 steps) to 91 s (8 steps) on 16 vCPUs (AMD EPYC), summing to 12 min.", "r²SCAN+rVV10 single point, 18 runs: from 14 s (12 atoms, 168 k-points) to 2.6 min (84 atoms, 24 k-points) on 16 vCPUs (AMD EPYC), summing to 24 min.", "r²SCAN+rVV10 single point (12 atoms, 28 k-points): 7 s on 4 vCPUs (AMD EPYC).", "Together these used 9.6 vCPU-hours.", "Its runs, timed or not, include those on the perfect crystal."]}}